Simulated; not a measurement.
{"formula": "HfTaSe4", "space_group": "C2/m", "property": "Bader charges", "method": {"name": "r²SCAN+rVV10, with Bader's analysis of the density", "program": "our DFT code", "known_error": "In our tests on over 100 crystals, our DFT code's and VASP's mean charges of an element differed by 0.01 e in the median, and by about 0.3 e at most, in perchlorates, where our DFT code's match a calculation with all the electrons."}, "notes": ["Sites are numbered by element in the order of the structure's list, and are given only where an element's atoms differ by 0.05 e or more.", "A Bader charge is not an oxidation state: in a salt it's usually smaller, and in an alloy it also counts how the atoms share the space.", "Our own script averages the atoms' charges, and gives any maximum of the density on a bond between two like atoms of a non-metal or metalloid to those atoms.", "Electrons between the atoms, as in an electride, count as an atom's unless the density has a maximum there.", "The values leave out spin–orbit coupling."], "structure": {"cell": {"a": 13.938, "b": 3.602, "c": 6.27, "beta": 116.44}, "sites": [["Hf", "2a", 0, 0, 0], ["Ta", "2d", 0, 0.5, 0.5], ["Se", "4i", 0.1279, 0, 0.7879], ["Se", "4i", 0.3712, 0, 0.6982]], "relaxed_in": "r²SCAN+rVV10", "starting_structure": "a calculated one, made by putting other elements into a structure from the Materials Project or the Crystallography Open Database and relaxing it with the learned potential PET-OMat"}, "values": {"mean_charges_e": {"Hf": 1.99, "Ta": 1.79, "Se": -0.95}, "charges_of_unlike_sites_e": {"Se1": -0.92, "Se2": -0.97}, "mean_basin_volumes_Å3": {"Hf": 12.9, "Ta": 13.7, "Se": 28.6}}, "ground_state": {"method": "r²SCAN+rVV10", "program": "our DFT code", "energy_above_hull_meV_per_atom": 44, "magnetic_order": "none"}, "run_times": {"this_property": ["Our DFT code, r²SCAN+rVV10 single point with Bader charges (6 atoms, 648 k-points): 14 s on 16 vCPUs (AMD EPYC)."]}}